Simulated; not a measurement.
{"material": "ZnPS₃ on In₂Se₃-oct", "family": "stacked monolayers of unlike semiconductors", "design": {"first": "In2Se3-oct", "second": "ZnPS3"}, "what": "The band offsets of one monolayer on another. The barrier for an electron is the second sheet's conduction edge less the first's, and for a hole the first's valence edge less the second's. Where a sheet's two faces are of different elements, the one named last faces the other sheet. A polar sheet's free structure may be given either way up. No sheet's stability was tested. Structures are Cartesian, in Å.", "method": "Each free sheet is relaxed in r²SCAN+rVV10 within its structure type, after a rough relaxation in PBEsol. Its band edges against the vacuum are HSE06's, with r²SCAN's shift by spin–orbit coupling. A slightly strained common cell, relaxed in r²SCAN+rVV10, adds the dipole that joining makes. It stands for a twisted or incommensurate stack, on which the spacing and binding depend. The sheets' mixing of states and screening of each other are left out, as are excitons, and an alloy is one ordered cell. All is in VASP, without spin polarisation.", "check_against_measurements": {"summary": "No barrier for electrons was scored against a measurement in this family. Five between dichalcogenides of Mo, W or Pt were missed by 0.07 eV on average (Baranowski 2017, Li 2021, Catanzaro 2023, Zhao 2024, Zhang 2025). The one that was found for another sheet, from MoS₂ into BN, is converted from two measurements for holes that disagree (Xing 2020, Huberich 2026), and the calculation is 1.3 eV under their mean. The barrier for holes failed its check, mostly through doubtful measurements that it missed by up to 2.8 eV, as from WSe₂ into SnS₂ (Zribi 2019). It was 0.4 to 0.5 eV too small into BN from three dichalcogenides (Ulstrup 2019, Sushko 2020, Magorrian 2022), and 0.4 too large from MoSe₂ into PbI₂ (Xiao 2020). From WS₂ into GaS it is 0.97 eV, against 0.58 for stoichiometric GaS and 0.92 for a sulphur-poor film (Lu 2021). The least change below is a guess from those misses. No binding energy was checked.", "properties": {"barrier for electrons": {"bar": "unchecked", "least_change_taken_as_resolved": "0.6 eV"}}, "failed": {"barrier for holes": "an error in a change of 1.12 eV, against a bar of 0.35 and 1.07 for predicting no change, mostly through three doubtful measurements among nine"}}, "caution": "Some of these results are doubtful; see the notes after them.", "first": {"name": "In2Se3-oct", "formula": "In2Se3", "structure_type": "the polar α form, whose octahedral In is nearer the other sheet for oct, and whose tetrahedral In for tet", "edges_against_the_facing_vacuum_eV": {"r2SCAN": {"valence": -6.705, "conduction": -5.499}, "HSE06": {"valence": -6.989, "conduction": -5.432}, "HSE06_with_spin_orbit_shift": {"valence": -6.934, "conduction": -5.43}}, "edges_in_this_cell's_zone": ["Γ", "Γ"], "gap_eV": 1.504, "least_direct_gap_eV": 1.504, "vacuum_rise_from_far_to_facing_side_eV": 1.433, "before_relaxing": {"symbols": ["Se", "In", "Se", "In", "Se"], "cell": [[4.0348, 0.0, 0.0], [-2.0174, 3.494239, 0.0], [0.0, 0.0, 20.217328]], "positions": [[0.0, 0.0, 7.0], [0.0, 2.329493, 8.199109], [0.0, 2.329493, 10.819109], [2.0174, 1.164746, 12.018218], [0.0, 0.0, 13.217328]]}, "relaxed": {"symbols": ["Se", "In", "Se", "In", "Se"], "cell": [[4.032916, 0.0, 0.0], [-2.016458, 3.492607, 0.0], [0.0, 0.0, 20.744168]], "positions": [[0.0, 0.0, 7.0], [-0.0, 2.328405, 8.237844], [-0.0, 2.328405, 10.748834], [2.016458, 1.164202, 12.42927], [0.0, 0.0, 13.744168]]}}, "second": {"name": "ZnPS3", "formula": "ZnPS3", "structure_type": "a honeycomb of cations around pairs of P, like FePS₃", "edges_against_the_facing_vacuum_eV": {"r2SCAN": {"valence": -6.322, "conduction": -3.535}, "HSE06": {"valence": -6.744, "conduction": -3.314}, "HSE06_with_spin_orbit_shift": {"valence": -6.748, "conduction": -3.318}}, "edges_in_this_cell's_zone": ["K", "Γ"], "gap_eV": 3.43, "least_direct_gap_eV": 3.683, "vacuum_rise_from_far_to_facing_side_eV": 0.0, "before_relaxing": {"symbols": ["Zn", "P", "S", "Zn", "P", "S", "S", "S", "S", "S"], "cell": [[6.01046, -0.0, 0.0], [-3.00523, 5.205211, 0.0], [0.0, 0.0, 17.233791]], "positions": [[-0.002636, 3.471663, 8.616895], [-0.002636, 0.001522, 7.511393], [1.977072, 0.001522, 7.0], [3.002595, 1.736592, 8.616895], [3.002595, 5.206733, 9.722397], [3.992448, 3.492256, 10.233791], [0.987218, 1.715998, 10.233791], [1.022887, 5.206733, 10.233791], [2.012741, 3.492256, 7.0], [-0.992489, 1.715998, 7.0]]}, "relaxed": {"symbols": ["Zn", "P", "S", "Zn", "P", "S", "S", "S", "S", "S"], "cell": [[5.941912, 0.0, 0.0], [-2.970956, 5.145847, 0.0], [0.0, 0.0, 17.199653]], "positions": [[-0.002606, 3.432069, 8.599826], [5.939306, 0.001505, 7.505527], [1.957733, 0.001505, 6.999999], [2.96835, 1.716787, 8.599826], [5.939306, 0.001505, 9.694125], [3.948519, 3.449649, 10.199653], [0.977563, 1.699208, 10.199653], [3.978968, 0.001505, 10.199653], [1.988181, 3.449649, 6.999999], [4.959137, 1.699208, 6.999999]]}}, "alignment": "type II, with electrons in In₂Se₃-oct and holes in ZnPS₃, 1.40 eV apart", "barriers_from_first_into_second_eV": {"electron": 2.033, "hole": -0.107}, "stack": {"principal_strains": [[-0.0088, -0.0088], [0.0091, 0.0091]], "spacing_A": 3.504, "rigid_binding_meV_per_A2": 12.82, "rise_of_second_sheet_by_the_dipole_eV": -0.079, "before_relaxing": {"symbols": ["Se", "In", "Se", "In", "Se", "Se", "In", "Se", "In", "Se", "Se", "In", "Se", "In", "Se", "Se", "In", "Se", "In", "Se", "Se", "In", "Se", "In", "Se", "Se", "In", "Se", "In", "Se", "Se", "In", "Se", "In", "Se", "Se", "In", "Se", "In", "Se", "Se", "In", "Se", "In", "Se", "Zn", "P", "S", "Zn", "P", "S", "S", "S", "S", "S", "Zn", "P", "S", "Zn", "P", "S", "S", "S", "S", "S", "Zn", "P", "S", "Zn", "P", "S", "S", "S", "S", "S", "Zn", "P", "S", "Zn", "P", "S", "S", "S", "S", "S"], "cell": [[11.991768, 0.0, 0.0], [-5.995884, 10.385174, 0.0], [0.0, 0.0, 27.282822]], "positions": [[0.0, 0.0, 7.0], [-0.0, 2.307817, 8.237844], [-0.0, 2.307817, 10.748834], [1.998628, 1.153908, 12.42927], [0.0, 0.0, 13.744168], [-1.998628, 3.461725, 7.0], [-1.998628, 5.769542, 8.237844], [-1.998628, 5.769542, 10.748834], [-0.0, 4.615633, 12.42927], [-1.998628, 3.461725, 13.744168], [-3.997256, 6.92345, 7.0], [-3.997256, 9.231266, 8.237844], [-3.997256, 9.231266, 10.748834], [-1.998628, 8.077357, 12.42927], [-3.997256, 6.92345, 13.744168], [3.997256, 0.0, 7.0], [3.997256, 2.307817, 8.237844], [3.997256, 2.307817, 10.748834], [5.995884, 1.153908, 12.42927], [3.997256, 0.0, 13.744168], [1.998628, 3.461725, 7.0], [1.998628, 5.769542, 8.237844], [1.998628, 5.769542, 10.748834], [3.997256, 4.615633, 12.42927], [1.998628, 3.461725, 13.744168], [-0.0, 6.92345, 7.0], [-0.0, 9.231266, 8.237844], [-0.0, 9.231266, 10.748834], [1.998628, 8.077357, 12.42927], [-0.0, 6.92345, 13.744168], [7.994512, 0.0, 7.0], [7.994512, 2.307817, 8.237844], [7.994512, 2.307817, 10.748834], [9.99314, 1.153908, 12.42927], [7.994512, 0.0, 13.744168], [5.995884, 3.461725, 7.0], [5.995884, 5.769542, 8.237844], [5.995884, 5.769542, 10.748834], [7.994512, 4.615633, 12.42927], [5.995884, 3.461725, 13.744168], [3.997256, 6.92345, 7.0], [3.997256, 9.231266, 8.237844], [3.997256, 9.231266, 10.748834], [5.995884, 8.077357, 12.42927], [3.997256, 6.92345, 13.744168], [0.312629, 3.633243, 18.682995], [6.308514, 0.171518, 19.777294], [8.317383, 3.650981, 20.282822], [9.306456, 1.902381, 18.682995], [6.308514, 0.171518, 17.588696], [10.326253, 0.171518, 17.083168], [-1.696239, 3.650982, 17.083168], [7.297586, 1.884641, 17.083168], [-0.676442, 1.884641, 20.282822], [8.286659, 0.171518, 20.282822], [6.308513, 3.633243, 18.682995], [0.31263, 0.171518, 19.777294], [2.321499, 3.650981, 20.282822], [3.310572, 1.902381, 18.682995], [0.31263, 0.171518, 17.588696], [4.330369, 0.171518, 17.083168], [4.299644, 3.650982, 17.083168], [1.301702, 1.884641, 17.083168], [5.319441, 1.884641, 20.282822], [2.290775, 0.171518, 20.282822], [-2.685313, 8.82583, 18.682995], [3.310572, 5.364105, 19.777294], [5.319441, 8.843568, 20.282822], [6.308513, 7.094968, 18.682995], [3.310572, 5.364105, 17.588696], [7.328311, 5.364105, 17.083168], [-4.694182, 8.843569, 17.083168], [4.299644, 7.077228, 17.083168], [-3.674385, 7.077228, 20.282822], [5.288716, 5.364105, 20.282822], [3.310571, 8.82583, 18.682995], [-2.685312, 5.364105, 19.777294], [-0.676443, 8.843568, 20.282822], [0.31263, 7.094968, 18.682995], [-2.685312, 5.364105, 17.588696], [1.332427, 5.364105, 17.083168], [1.301702, 8.843569, 17.083168], [-1.69624, 7.077228, 17.083168], [2.321499, 7.077228, 20.282822], [-0.707167, 5.364105, 20.282822]]}, "relaxed": {"symbols": ["Se", "In", "Se", "In", "Se", "Se", "In", "Se", "In", "Se", "Se", "In", "Se", "In", "Se", "Se", "In", "Se", "In", "Se", "Se", "In", "Se", "In", "Se", "Se", "In", "Se", "In", "Se", "Se", "In", "Se", "In", "Se", "Se", "In", "Se", "In", "Se", "Se", "In", "Se", "In", "Se", "Zn", "P", "S", "Zn", "P", "S", "S", "S", "S", "S", "Zn", "P", "S", "Zn", "P", "S", "S", "S", "S", "S", "Zn", "P", "S", "Zn", "P", "S", "S", "S", "S", "S", "Zn", "P", "S", "Zn", "P", "S", "S", "S", "S", "S"], "cell": [[11.991768, 0.0, 0.0], [-5.995884, 10.385174, 0.0], [0.0, 0.0, 27.473343]], "positions": [[-0.000768, -0.000318, 7.0], [-1.6e-05, 2.305584, 8.262638], [-0.000275, 2.305042, 10.770643], [1.996356, 1.155885, 12.454738], [0.00203, 0.000391, 13.789937], [-1.999045, 3.460865, 7.005159], [-1.999767, 5.769175, 8.260974], [-1.998764, 5.769234, 10.768868], [0.002807, 4.618695, 12.455324], [-2.001379, 3.45931, 13.77192], [-3.998012, 6.922673, 7.003854], [-4.000431, 9.230732, 8.262282], [-4.000115, 9.231552, 10.768748], [-1.99764, 8.071952, 12.454666], [-3.996045, 6.924464, 13.791399], [3.996458, -0.000514, 7.005229], [3.997365, 2.308134, 8.262488], [3.99788, 2.307935, 10.76951], [5.997602, 1.154054, 12.45714], [3.99217, -0.00352, 13.772173], [1.997978, 3.460304, 7.003982], [1.998019, 5.767945, 8.260133], [1.997092, 5.768749, 10.766502], [3.995698, 4.61128, 12.45632], [1.998484, 3.462306, 13.791514], [-0.000781, 6.923152, 7.005027], [3.4e-05, 9.231542, 8.260967], [-0.000488, 9.230522, 10.768951], [1.992356, 8.077391, 12.453815], [0.000996, 6.923398, 13.792988], [7.99445, -0.000929, 7.004107], [7.992768, 2.307117, 8.262201], [7.992562, 2.307288, 10.768245], [9.992154, 1.15079, 12.45463], [7.995238, -0.000307, 13.790446], [5.99525, 3.4615, 7.00431], [5.996023, 5.768423, 8.262713], [5.995535, 5.767953, 10.769941], [7.991714, 4.617164, 12.45668], [5.996943, 3.461511, 13.791895], [3.996943, 6.923126, 7.005523], [3.998277, 9.23212, 8.262821], [3.998938, 9.232055, 10.771258], [5.998623, 8.077558, 12.455511], [3.992032, 6.921504, 13.771306], [0.321674, 3.64495, 18.862264], [6.308447, 0.171581, 19.977128], [8.319963, 3.660589, 20.472443], [9.307556, 1.899723, 18.872974], [6.312535, 0.170283, 17.790428], [10.331401, 0.173884, 17.284002], [-1.693227, 3.659366, 17.31085], [7.293088, 1.872057, 17.280558], [-0.669271, 1.875989, 20.469802], [8.275297, 0.16972, 20.472956], [6.318844, 3.645014, 18.860299], [0.310367, 0.171474, 19.971757], [2.323086, 3.658384, 20.469991], [3.31135, 1.901669, 18.873544], [0.311986, 0.169822, 17.782731], [4.339101, 0.175008, 17.309001], [4.293106, 3.664205, 17.279744], [1.297654, 1.86977, 17.277592], [5.327677, 1.877275, 20.470286], [2.276613, 0.16987, 20.470284], [-2.676936, 8.836484, 18.862534], [3.308202, 5.363783, 19.977035], [5.323214, 8.853065, 20.471885], [6.30865, 7.093987, 18.87356], [3.310603, 5.363428, 17.790169], [7.338728, 5.355797, 17.283887], [-4.697856, 8.853267, 17.27892], [4.303519, 7.070691, 17.313955], [-3.670233, 7.070676, 20.46983], [5.274652, 5.359567, 20.473343], [3.320279, 8.837795, 18.862171], [-2.687761, 5.365475, 19.977545], [-0.672064, 8.852296, 20.472161], [0.31405, 7.094221, 18.870813], [-2.685755, 5.364219, 17.790762], [1.344516, 5.369957, 17.279663], [1.292713, 8.848845, 17.285103], [-1.703258, 7.064104, 17.281328], [2.326168, 7.067863, 20.471978], [-0.720687, 5.366053, 20.472697]]}}, "notes_on_the_results": {"warnings": ["One barrier is too near zero for this method to settle the type of alignment."]}, "run_times": ["r²SCAN+rVV10 relaxation of a free sheet in VASP, on 8×8 k-points (5 atoms): 721 s on 16 vCPUs (AMD EPYC).", "r²SCAN and HSE06 bands of a free sheet in VASP, on 12×12 k-points (5 atoms): 525 s on 16 vCPUs (Intel Xeon).", "r²SCAN bands of a free sheet with spin–orbit coupling in VASP, on 24×24 k-points (5 atoms): 746 s on 16 vCPUs (AMD EPYC).", "r²SCAN+rVV10 relaxation of a free sheet in VASP, on 6×6 k-points (10 atoms): 965 s on 16 vCPUs (AMD EPYC).", "r²SCAN and HSE06 bands of a free sheet in VASP, on 6×6 k-points (10 atoms): 198 s on 60 vCPUs (AMD EPYC).", "r²SCAN bands of a free sheet with spin–orbit coupling in VASP, on 6×6 k-points (10 atoms): 126 s on 60 vCPUs (Intel Xeon).", "r²SCAN+rVV10 search for the stack's spacing in VASP, on 2×2 k-points (85 atoms): 1,212 s on 60 vCPUs (Intel Xeon).", "r²SCAN+rVV10 relaxation of the stack in VASP, on 2×2 k-points (85 atoms): 1,256 s on 60 vCPUs (AMD EPYC).", "r²SCAN+rVV10 energy and dipole of the stack in VASP, on 2×2 k-points (85 atoms): 1,247 s on 60 vCPUs (AMD EPYC).", "r²SCAN+rVV10 energy and dipole of the stack's lower sheet in VASP, on 2×2 k-points (45 atoms): 604 s on 60 vCPUs (AMD EPYC).", "r²SCAN+rVV10 energy and dipole of the stack's upper sheet in VASP, on 2×2 k-points (40 atoms): 159 s on 60 vCPUs (AMD EPYC)."]}